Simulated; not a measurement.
{"formula": "P2H", "space_group": "C2/m", "property": "band gap under pressure", "method": {"name": "r²SCAN+rVV10, from cells of slightly less and more volume with the shape and atoms relaxed, at 0 K", "program": "dft", "known_error": "In our tests of r²SCAN on nine mostly stiff crystals without moments, the gap's dE/d ln V was on average 1.0 eV from the measured one and its dE/dP 7 meV per GPa, though a soft crystal's error per GPa can be many times that."}, "notes": ["Its molecules, chains or layers are only weakly bound to one another, so the modulus, and any slope per GPa, is rough.", "The remaining notes are on the crystal's structure and ground state.", "The gap in r²SCAN+rVV10 is typically 20 to 30% too narrow, by our tests."], "values": {"gap_slope_with_pressure_meV_per_GPa": -260, "gap_slope_with_log_volume_eV": 3.76, "least_direct_gap_slope_with_log_volume_eV": 4.06, "hydrostatic_bulk_modulus_GPa": 14.4}, "structure": {"cell": {"a": 13.233, "b": 3.298, "c": 4.792, "beta": 104.53}, "sites": [["P", "4i", 0.0741, 0, 0.4316], ["P", "4i", 0.3399, 0, 0.301], ["H", "4i", 0.3919, 0, 0.074]], "relaxed_in": "r²SCAN+rVV10", "starting_structure": "a calculated one from the Alexandria database"}, "ground_state": {"method": "r²SCAN+rVV10", "program": "dft", "energy_above_hull_meV_per_atom": 12, "band_gap_eV": 1.77, "magnetic_order": "none"}, "notes_on_the_results": {"notes": ["With 2% less and more volume (steps of 0.02 in ln V), and the shape and atoms relaxed, the pressure changes by +0.31 and −0.27 GPa, which is a bulk modulus of 14.4 GPa. Each 1% of volume changes a by 0.33%, b by 0.03% and c by 0.61%, and the angles too.", "The r²SCAN+rVV10 gap changes by −76 meV when squeezed and by +74 meV when stretched, so dE/d ln V is 3.76 eV and dE/dP is −260.5 meV per GPa.", "The least direct gap changes by −83 meV when squeezed and by +79 meV when stretched, so its dE/d ln V is 4.06 eV and its dE/dP is −281.3 meV per GPa."]}, "run_times": {"this_property": ["r²SCAN+rVV10 relaxation in a fixed cell, 9 runs (6 atoms, 405 k-points): from 5 s (1 step) to 11 s (6 steps) on 16 vCPUs, summing to 67 s.", "r²SCAN+rVV10 single point with band energies, 3 runs (6 atoms, bands at 89 k-points): from 8 s (120 k-points) to 9 s (96 k-points) on 4 vCPUs (Intel Xeon), summing to 26 s.", "Together these used 20 vCPU-minutes."]}}